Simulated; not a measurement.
{"formula": "PtRhF6", "space_group": "P-1", "property": "phonon spectrum", "method": {"name": "harmonic phonons by finite displacements in r²SCAN", "program": "The DFT code for the forces and phonopy 4.13 for the interpolation, with our own scripts for the force constants and sums", "known_error": "In our tests of r²SCAN on magnetic insulators, mostly with a U, the highest optical frequency at Γ, without any longitudinal shift, was typically 1% from the measured one and at worst 35% (17 crystals), and the entropy, which lacks the spins' part, up to 22% too low (4)."}, "notes": ["The force constants are from frozen waves at 8 distinct wavevectors, on a superlattice that is at least 9 Å across.", "In its magnetic state the force constants repeat in a cell 2 times the primitive one, in which modes are counted.", "The LO–TO splitting is from Born charges and ε∞ found by perturbation theory with PBEsol+U, on the crystal as relaxed in PBEsol+U, with a U of 2.5 eV on Pt, so the longitudinal modes and the highest frequency are less sure than the rest.", "The modes are counted in a larger cell than the crystal's primitive one, and each wave holds several of the crystal's own. So Γ, the zone's boundary and a wave that doubles the cell are here the larger cell's, and no frequency counts as the crystal's value at one of those.", "The sums over the modes are given whether or not the crystal survives to each temperature, and leave out anharmonicity, thermal expansion and the spins' part.", "An instability between the calculated wavevectors could be missed, as could a weak one to a uniform strain.", "The Debye temperature is that of a Debye spectrum with the same mean frequency, and can lie far from the usual one, which rests on the sound waves.", "Wavevectors q are in the reciprocal axes of the conventional cell.", "The values leave out spin–orbit coupling.", "The remaining notes are on the crystal's structure and ground state.", "The magnetic orders were compared without spin–orbit coupling, which is strong on Pt, and can change which is lowest.", "r²SCAN can choose the wrong magnetic order, or give one to a crystal that really has none."], "caution": "Some of these results are doubtful; see the notes after them.", "structure": {"cell": {"a": 4.894, "b": 4.965, "c": 5.338, "alpha": 65.05, "beta": 89.81, "gamma": 60.94}, "sites": [["Pt", "1a", 0, 0, 0], ["Rh", "1f", 0.5, 0, 0.5], ["F", "2i", 0.0896, 0.165, 0.2525], ["F", "2i", 0.2473, 0.1705, 0.7502], ["F", "2i", 0.4338, 0.4654, 0.2641]], "relaxed_in": "r²SCAN", "starting_structure": "a calculated one from the Alexandria database"}, "values": {"has_imaginary_modes": false, "highest_frequency_cm-1": 583, "dispersion_in_the_larger_cell_cm-1": {"(ζ, 0, 0)": {"ζ = 0": [0, 0, 0, 82, 87, 99, 105, 128, 139, 160, 162, 166, 167, 176, 180, 186, 206, 216, 221, 225, 236, 237, 250, 252, 256, 274, 327, 331, 333, 335, 335, 338, 444, 450, 454, 466, 491, 491, 497, 506, 521, 521, 537, 541, 545, 545, 547, 566], "ζ = 1/4*": [50, 56, 66, 75, 87, 99, 127, 140, 141, 152, 157, 159, 165, 167, 176, 178, 187, 214, 221, 225, 234, 239, 242, 254, 262, 269, 314, 320, 345, 356, 356, 360, 431, 436, 441, 444, 485, 491, 499, 500, 515, 517, 543, 545, 553, 553, 560, 567], "ζ = 1/2": [87, 92, 102, 106, 109, 109, 112, 114, 121, 121, 141, 142, 164, 178, 183, 185, 188, 209, 209, 228, 231, 233, 239, 242, 278, 282, 292, 302, 380, 383, 388, 390, 402, 411, 411, 418, 475, 476, 509, 509, 509, 511, 548, 553, 557, 558, 566, 569]}, "(0, ζ, 0)": {"ζ = 0": [0, 0, 0, 82, 87, 99, 105, 128, 139, 160, 162, 167, 167, 176, 180, 194, 204, 216, 221, 225, 236, 237, 250, 252, 256, 274, 327, 331, 333, 334, 335, 338, 444, 450, 455, 466, 491, 491, 497, 506, 521, 537, 540, 541, 542, 545, 547, 556], "ζ = 1/4*": [17, 29, 83, 84, 88, 101, 118, 127, 131, 134, 135, 156, 167, 175, 178, 179, 190, 209, 229, 232, 235, 256, 261, 263, 280, 280, 306, 310, 326, 327, 336, 342, 441, 456, 458, 463, 496, 498, 503, 505, 517, 527, 540, 542, 543, 544, 551, 554], "ζ = 1/2": [60, 61, 82, 87, 87, 101, 108, 110, 125, 131, 142, 152, 163, 174, 175, 184, 188, 205, 235, 236, 238, 240, 246, 256, 273, 274, 318, 319, 330, 341, 342, 346, 437, 454, 459, 470, 488, 492, 497, 510, 518, 528, 540, 541, 544, 545, 546, 550]}, "(0, 0, ζ)": {"ζ = 0": [0, 0, 0, 82, 87, 99, 105, 128, 139, 160, 162, 166, 167, 176, 180, 190, 204, 216, 221, 225, 236, 237, 250, 252, 256, 274, 327, 331, 333, 334, 335, 338, 444, 450, 454, 466, 491, 491, 497, 506, 521, 521, 537, 541, 544, 545, 547, 571], "ζ = 1/4*": [46, 50, 69, 71, 89, 98, 113, 133, 139, 142, 157, 160, 163, 169, 180, 189, 196, 209, 215, 220, 240, 242, 246, 249, 264, 266, 319, 322, 352, 353, 353, 360, 430, 435, 439, 447, 484, 486, 500, 502, 517, 517, 541, 547, 553, 553, 561, 572], "ζ = 1/2": [78, 87, 100, 103, 104, 105, 109, 111, 119, 123, 126, 140, 153, 168, 190, 197, 205, 210, 214, 215, 221, 234, 238, 258, 270, 285, 299, 305, 387, 391, 391, 394, 402, 405, 405, 409, 474, 474, 509, 510, 511, 511, 553, 557, 558, 559, 569, 569]}}, "density_of_states": {"bin_width_cm-1": 40, "percent_of_modes": [1, 5, 8, 11, 10, 9, 9, 3, 6, 4, 4, 4, 10, 11, 3]}, "mean_frequency_cm-1": 301, "mean_frequency_by_element_cm-1": {"Pt": 159, "Rh": 254, "F": 333}, "debye_temperature_of_the_mean_frequency_K": 578, "widest_gap_cm-1": 7, "branch_groups": [{"branches": 26, "range_cm-1": [0, 285], "kinetic_energy_percent": {"F": 64, "Pt": 20, "Rh": 16}}, {"branches": 22, "range_cm-1": [292, 583], "kinetic_energy_percent": {"F": 88}}], "zero_point_energy_meV_per_atom": 56.1, "vibrational_free_energy_meV_per_atom": {"50 K": 56, "100 K": 54, "200 K": 42, "298 K": 23, "600 K": -75, "1000 K": -262}, "vibrational_entropy_J_per_K_mol_atoms": {"50 K": 1.8, "100 K": 6.3, "200 K": 15.4, "298 K": 22.8, "600 K": 38.4, "1000 K": 50.7}, "isochoric_heat_capacity_J_per_K_mol_atoms": {"50 K": 3.8, "100 K": 9.4, "200 K": 16.9, "298 K": 20.4, "600 K": 23.6, "1000 K": 24.4}, "isochoric_specific_heat_at_298_K_J_per_g_K": 0.396, "mean_on_site_force_constant_N_per_m": {"Pt": 475, "Rh": 548, "F": 151}, "rms_displacement_along_one_axis_at_298_K_Å": null, "rms_displacement_along_one_axis_at_0_K_Å": null, "rms_displacement_by_axis_at_298_K_Å": null}, "ground_state": {"method": "r²SCAN", "program": "dft", "energy_above_hull_meV_per_atom": 36, "magnetic_order": "antiferromagnetic", "kind_of_order_is_decided_in_this_method": false}, "notes_on_the_results": {"notes": ["No mode is imaginary at the wavevectors that were calculated. Between them the interpolation dips to 14i cm⁻¹ in a few modes, which is probably its own error. Calculated directly at q = (0, 1/6, 0), where it gave 13i, the lowest mode is 20 cm⁻¹.", "At Γ the optical modes are at 82, 87, 99, 105, 128, 139, 160, 162, 166, 167, 176, 180, 184, 203, 216, 221, 225, 236, 237, 250, 251, 256, 274, 327, 331, 333, 334, 335, 338, 444, 450, 454, 466, 491, 491, 497, 506, 513, 521, 537, 541, 541, 545, 547 and 548 cm⁻¹. That is without the field of a longitudinal wave, with which the highest is 582 cm⁻¹.", "On the zone's boundary, where a wave doubles the cell, the lowest mode at each point is 37 cm⁻¹ at q = (1/4, 1/4, 1/4), 50 cm⁻¹ at q = (−1/4, 1/4, 1/4), 54 cm⁻¹ at q = (1/4, 1/4, −1/4), 60 cm⁻¹ at q = (0, 1/2, 0), 70 cm⁻¹ at q = (1/4, −1/4, 1/4), 78 cm⁻¹ at q = (0, 0, 1/2) and 87 cm⁻¹ at q = (1/2, 0, 0). The softest has 46% of its kinetic energy on Pt, 31% on F and 23% on Rh. F moves furthest.", "The displacements are unsettled and may be far off, and the sums at 50 to 200 K are less sure than the rest, since they rest on the longest waves, which the interpolation makes too soft.", "The forces are those of its calculated antiferromagnetic order at 0 K.", "The dispersion's lines are in the reciprocal axes of the conventional cell, and run from Γ up to the wave that doubles the cell in which modes are counted, so each point also has the modes that are folded onto it. A point with * is interpolated, which is least sure for the lowest branches, and can make a real mode imaginary. At ζ = 0 the longitudinal modes have their shift for that direction. On a superlattice under 10 Å across, a low mode with * can be off by half or more, as one was in our test of HfVGe. Here the interpolation may well make the lowest modes too soft.", "The remaining notes are on the crystal's structure and ground state.", "The crystal's relaxation began in space group R-3 with 8 atoms in the primitive cell, and didn't keep that symmetry.", "The magnetic order is undecided, since the states that were compared may fill their orbitals differently.", "Against the structure on which the magnetic orders were first compared, the lowest one's relaxation strains the crystal by up to 3.7% and shifts atoms by up to 0.12 Å.", "Without a U, the gap in r²SCAN of a compound with moments on an open d shell can be several times too narrow."]}, "run_times": {"this_property": ["r²SCAN single point, 234 runs (spin-polarised): from 51 s (32 atoms, 144 k-points) to 9.1 min (192 atoms, 24 k-points) on 16 vCPUs (AMD EPYC), summing to 8.5 h.", "r²SCAN single point, 10 runs (192 atoms, 24 k-points, spin-polarised): 4.1 to 5.1 min each on 32 vCPUs (AMD EPYC), summing to 45 min.", "PBEsol+U single point, 4 runs (32 atoms, spin-polarised): from 10 s (24 k-points) to 33 s (128 k-points) on 16 vCPUs (AMD EPYC), summing to 78 s.", "PBEsol+U search for the lowest filling of the orbitals (32 atoms, 9 k-points, spin-polarised, light settings): 12 s on 4 vCPUs (AMD EPYC).", "PBEsol+U relaxation (32 atoms, 48 k-points, spin-polarised, 9 steps): 39 s on 16 vCPUs (AMD EPYC).", "PBEsol+U single point with band energies, 2 runs (32 atoms, 100 k-points, spin-polarised): 51 s (bands at 45 k-points) and 76 s (bands at 186 k-points) on 16 vCPUs (AMD EPYC).", "PBEsol+U DFPT permittivity and Born charges with their ground state (32 atoms, 100 k-points, further k-points of its own for the field's response, spin-polarised): 5.7 min on 16 vCPUs (AMD EPYC).", "phonopy, phonon spectrum and thermal properties from given force constants (16 atoms): 7 s on 4 vCPUs (AMD EPYC).", "phonopy, phonon density of states from given force constants (16 atoms): 4 s on 4 vCPUs (AMD EPYC).", "phonopy, phonon dispersion from given force constants (16 atoms): 2 s on 4 vCPUs (AMD EPYC).", "Together these used 162 vCPU-hours."]}}